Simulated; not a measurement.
{"material": "PtPb2", "space_group": "I4/mcm (140)", "method": "Plane-wave PAW DFT in our DFT code, on a perfect, fully ordered crystal, which may really be disordered, or stable only at another pressure or temperature. The main method, r²SCAN, relaxed it at 0 K within its space group, and searched its primitive cell for a lower electronic or magnetic state. Its Fermi surface is in r²SCAN, PBEsol, LAK (the meta-GGA of Lebeda, Aschebrock and Kümmel), HSE06 and r²SCAN with spin–orbit coupling, all from that structure and any moments, with no further search. Spin–orbit coupling is left out unless it's named. The interpolated bands were cut into sheets at a row of energies, for a thermal mean at 295 K, and Chambers's formula was summed over the electrons' semiclassical orbits on them, without magnetic breakdown. Except in any section on phonons, the scattering isn't calculated. Every state is assumed to have either the same mean free path λ or the same relaxation time, whose size then cancels from the weak-field Hall coefficient. In r²SCAN, PBEsol, LAK, HSE06 and r²SCAN with spin–orbit coupling the sheets are the program's coarser ones, since the run with the usual ones failed. The Hall tensors for assumed scattering in r²SCAN, PBEsol, LAK, HSE06 and r²SCAN with spin–orbit coupling, at 295 K, and any bands' parts of them, come instead from further runs, in which our own code summed the weak-field limit of Chambers's formula over the sheets' triangles, with no orbits. Those sheets were cut at the usual accuracy, though in PBEsol, LAK, HSE06 and r²SCAN with spin–orbit coupling without the program's optional refinement.", "definitions": "The Hall tensor R is that of E = (R B) × J, and is negative for electrons. Its mean is a third of its trace. The Hall density is 1/|eR|, from that mean, and counts the carriers only for a single round pocket. ρλ is the resistivity times an equal path, and its mean is that of the mean conductivity. The Hall mobility is the size of the mean R over the mean resistivity, so in an anisotropic metal it mixes directions. It's left out where the anisotropy is extreme, or puts it above the mobility for every choice of axes. The ballistic conductance is per area of the named plane. x lies along a, y in the plane of a and b, and z at right angles to both.", "tests": "Our tests, as shares of a Hall tensor's largest component (or of 0.5e-10 m³/C, if that is more), for assumed scattering: in the main method, finer meshes and sheets moved about 4,000 metals' tensors at 0 K by a median 0.3%, about one in 100 by over 10%, and the worst by 56%. Our own sum over the triangles stands in for the orbits where the usual sheets failed, where ρλ differs over tenfold between directions, or where the tensors at 0 and 295 K lie very far apart. In PBEsol, VASP with BoltzTraP2 repeated 131 cells of up to 8 atoms within a median 2.5% for equal paths and 5% for equal times, though a tenth were over about 20% off, and the worst 73%. The finer settings moved the mean transverse magnetoresistance at 100 T nm by a median 0.3% of itself and up to 20%, where it's over 0.001%. HSE06's k-mesh is twice as coarse as the others', and neither it nor the phonons' meshes were tested.", "lab_check": "Our Hall coefficients missed their lab check, which was fixed beforehand for equal paths. In 15 nonmagnetic compounds at room temperature, two of them silicides and none an aluminide, the main method's differed from the measured ones by a median 59%, with one sign wrong, and 5 of 14 elements' signs were wrong too. For equal times the compounds' differed by 57%, with no sign wrong. With the phonons' own scattering they differed by 39%, with no sign wrong, in the 14 that gave a value. Most of the measurements are of films or were read off figures, and three doubtful ones were left out. Other studies of three of our worst misses, which we looked for only afterwards, differ from those used by up to tenfold and lie nearer to ours, so these figures may overstate our errors up to twofold.", "series": ["The Pb–Pt system: Hall coefficients", "Crystals in I4/mcm with 4 Pb and 2 X in the primitive cell: Hall coefficients"], "doubts": ["Some of these results are doubtful; see the notes after them."], "with_the_phonons'_scattering": "Its phonons weren't calculated, so its stability is unchecked too.", "Hall_coefficient_at_295_K_for_assumed_scattering_1e-10_m3_C": {"r²SCAN": {"equal_mean_free_paths": {"field along a": 0.498, "field along c": -0.413, "mean": 0.194}, "equal_relaxation_times": {"field along a": -0.089, "field along c": -1.06, "mean": -0.413}}, "PBEsol": {"equal_mean_free_paths": {"field along a": 1.03, "field along c": -0.349, "mean": 0.574}, "equal_relaxation_times": {"field along a": 0.186, "field along c": -1.25, "mean": -0.293}}, "LAK": {"equal_mean_free_paths": {"field along a": 1.0, "field along c": -0.802, "mean": 0.401}, "equal_relaxation_times": {"field along a": 0.093, "field along c": -1.49, "mean": -0.434}}, "HSE06": {"equal_mean_free_paths": {"field along a": -0.224, "field along c": -0.412, "mean": -0.286}, "equal_relaxation_times": {"field along a": -0.197, "field along c": -0.915, "mean": -0.436}}, "r²SCAN with spin–orbit coupling": {"equal_mean_free_paths": {"field along a": 1.96, "field along c": 0.838, "mean": 1.59}, "equal_relaxation_times": {"field along a": 1.72, "field along c": 0.672, "mean": 1.37}}}, "its_mean_for_equal_paths": {"sign": "The methods disagree on its sign.", "range_across_methods_1e-10_m3_C": 1.88, "as_percent_of_their_mean_size": 310.0, "equal_times_give_the_opposite_sign_in": ["r²SCAN", "PBEsol", "LAK"]}, "from_that_mean": {"HSE06": {"sign": "as of electrons", "Hall_density_1e22_per_cm3": 21.8, "Hall_density_per_atom": 5.19, "Hall_mobility_for_each_nm_of_path_cm2_V_s": 0.215}, "r²SCAN with spin–orbit coupling": {"sign": "as of holes", "Hall_density_1e22_per_cm3": 3.93, "Hall_density_per_atom": 0.938, "Hall_mobility_for_each_nm_of_path_cm2_V_s": 1.03}}, "by_band_in_r²SCAN_for_equal_paths": {"about": "The bands near the Fermi level, upwards in energy, but for those with next to no part. Two that a screw axis sticks together on a face of the zone count as one.", "bands": [{"percent_of_the_conductivity": 1.6, "part_of_the_mean_Hall_coefficient_1e-10_m3_C": 0.294}, {"percent_of_the_conductivity": 58.4, "part_of_the_mean_Hall_coefficient_1e-10_m3_C": 4.98}, {"percent_of_the_conductivity": 34.0, "part_of_the_mean_Hall_coefficient_1e-10_m3_C": -3.75}, {"percent_of_the_conductivity": 5.5, "part_of_the_mean_Hall_coefficient_1e-10_m3_C": -1.17}, {"percent_of_the_conductivity": 0.4, "part_of_the_mean_Hall_coefficient_1e-10_m3_C": -0.152}]}, "magnetoresistance": {"about": "The rise of the resistivity in a field, in % and to no finer than 0.001, for equal paths. It depends only on the field times the path. A mean is over fields and currents along x, y and z. These values have no lab check.", "transverse_mean": {"r²SCAN": {"100 T nm": 3.0, "1000 T nm": 72.0}, "PBEsol": {"100 T nm": 3.0, "1000 T nm": 73.0}, "LAK": {"100 T nm": 3.0, "1000 T nm": 73.0}, "HSE06": {"100 T nm": 2.9, "1000 T nm": 70.0}, "r²SCAN with spin–orbit coupling": {"100 T nm": 2.1, "1000 T nm": 66.0}}, "longitudinal_mean": {"r²SCAN": {"100 T nm": 1.9, "1000 T nm": 29.0}, "PBEsol": {"100 T nm": 1.9, "1000 T nm": 29.0}, "LAK": {"100 T nm": 2.0, "1000 T nm": 29.0}, "HSE06": {"100 T nm": 1.8, "1000 T nm": 29.0}, "r²SCAN with spin–orbit coupling": {"100 T nm": 1.2, "1000 T nm": 24.0}}, "in_r²SCAN_at_100_T_nm": {"field along x": {"current along x": 1.6, "current along y": 2.5, "current along z": 3.3}, "field along y": {"current along x": 2.5, "current along y": 1.5, "current along z": 3.3}, "field along z": {"current along x": 3.2, "current along y": 3.2, "current along z": 2.6}}}, "Fermi_surface": {"r²SCAN": {"rho_lambda_1e-16_ohm_m2": {"along a": 11.8, "along c": 19.7, "mean": 13.6}, "mean_speed_1e5_m_s": 7.9, "ballistic_conductance_1e15_S_m2": {"(001)": 0.441, "(100)": 0.597, "(110)": 0.598, "(101)": 0.51, "(111)": 0.536}}, "PBEsol": {"rho_lambda_1e-16_ohm_m2": {"along a": 11.9, "along c": 19.4, "mean": 13.7}, "mean_speed_1e5_m_s": 7.44, "ballistic_conductance_1e15_S_m2": {"(001)": 0.443, "(100)": 0.593, "(110)": 0.594, "(101)": 0.511, "(111)": 0.535}}, "LAK": {"rho_lambda_1e-16_ohm_m2": {"along a": 11.9, "along c": 20.7, "mean": 13.9}, "mean_speed_1e5_m_s": 7.9, "ballistic_conductance_1e15_S_m2": {"(001)": 0.425, "(100)": 0.589, "(110)": 0.591, "(101)": 0.499, "(111)": 0.527}}, "HSE06": {"rho_lambda_1e-16_ohm_m2": {"along a": 11.7, "along c": 18.7, "mean": 13.3}, "mean_speed_1e5_m_s": 9.19, "ballistic_conductance_1e15_S_m2": {"(001)": 0.461, "(100)": 0.609, "(110)": 0.606, "(101)": 0.526, "(111)": 0.548}}, "r²SCAN with spin–orbit coupling": {"rho_lambda_1e-16_ohm_m2": {"along a": 13.7, "along c": 20.8, "mean": 15.5}, "mean_speed_1e5_m_s": 6.38, "ballistic_conductance_1e15_S_m2": {"(001)": 0.408, "(100)": 0.523, "(110)": 0.515, "(101)": 0.455, "(111)": 0.473}}}, "at_0_K": {"Hall_coefficient_1e-10_m3_C": {"r²SCAN": {"equal_mean_free_paths": {"field along a": 0.376, "field along c": -0.34, "mean": 0.137}, "equal_relaxation_times": {"field along a": -0.145, "field along c": -1.04, "mean": -0.443}}}, "largest_change_of_a_component_with_finer_meshes_and_sheets_in_r²SCAN": {"equal_mean_free_paths": {"1e-10_m3_C": 0.004, "percent_of_the_largest_component": 1.1}, "equal_relaxation_times": {"1e-10_m3_C": 0.004, "percent_of_the_largest_component": 0.4}}}, "copper_calculated_likewise": {"Hall_coefficient_at_295_K_1e-10_m3_C": {"with_the_phonons'_scattering": {"r²SCAN": -0.399, "PBEsol": -0.389, "RPBE": -0.477}, "equal_mean_free_paths": {"r²SCAN": -0.357, "PBEsol": -0.358, "LAK": -0.35, "HSE06": -0.375}, "equal_relaxation_times": {"r²SCAN": -0.452, "PBEsol": -0.453, "LAK": -0.444, "HSE06": -0.472}}, "transverse_magnetoresistance_at_100_T_nm_percent": {"r²SCAN": 0.027, "PBEsol": 0.027, "LAK": 0.027, "HSE06": 0.028}}, "structure_in_r²SCAN": {"conventional_cell": {"lengths_A": [7.0115, 7.0115, 5.8173], "angles_deg": [90.0, 90.0, 90.0]}, "primitive_vectors_A": [[-3.5057, 3.5057, 2.9086], [3.5057, -3.5057, 2.9086], [3.5057, 3.5057, -2.9086]], "fractional_sites": [["Pt", 0.25, 0.25, 0.0], ["Pt", 0.75, 0.75, 0.0], ["Pb", 0.6612, 0.1612, 0.8224], ["Pb", 0.3388, 0.8388, 0.1776], ["Pb", 0.1612, 0.3388, 0.5], ["Pb", 0.8388, 0.6612, 0.5]]}, "notes_on_the_results": {"doubts": ["In HSE06 the program warned of a possible lower state, with a gap or unpaired spins, though true metals can get that warning too. None was searched for.", "The mean Hall coefficient's sign depends on the scattering: r²SCAN's for equal paths is the opposite of that for equal times, and so may be wrong.", "In r²SCAN its bands' parts of the mean Hall coefficient for equal paths nearly cancel, so unequal scattering could change even its sign."]}, "run_times": ["r²SCAN relaxation of the crystal, with a search for lower electronic states, in our DFT code (6 atoms): 299 s on 32 vCPUs (AMD EPYC).", "r²SCAN Fermi sheets at 295 K, with their orbits in a magnetic field, in our DFT code, in which at least one calculation stopped for want of memory: 57 s on 16 vCPUs (AMD EPYC 9755).", "r²SCAN Fermi sheets at 295 K, with their orbits in a magnetic field, in our DFT code (6 atoms): 84 s on 16 vCPUs (AMD EPYC).", "r²SCAN Fermi sheets at 0 K, with their orbits in a magnetic field, in our DFT code, 2 runs (6 atoms): 27 to 163 s each on 16 vCPUs (AMD EPYC, AMD EPYC 9755).", "PBEsol Fermi sheets at 295 K, with their orbits in a magnetic field, in our DFT code, in which at least one calculation stopped for want of memory: 94 s on 16 vCPUs (Intel Xeon).", "PBEsol Fermi sheets at 295 K, with their orbits in a magnetic field, in our DFT code (6 atoms): 65 s on 16 vCPUs (Intel Xeon).", "LAK Fermi sheets at 295 K, with their orbits in a magnetic field, in our DFT code, in which at least one calculation stopped for want of memory: 95 s on 16 vCPUs (Intel Xeon).", "LAK Fermi sheets at 295 K, with their orbits in a magnetic field, in our DFT code (6 atoms): 45 s on 16 vCPUs (AMD EPYC).", "HSE06 Fermi sheets at 295 K, with their orbits in a magnetic field, in our DFT code, in which at least one calculation stopped for want of memory: 124 s on 16 vCPUs (AMD EPYC 9755).", "HSE06 Fermi sheets at 295 K, with their orbits in a magnetic field, in our DFT code (6 atoms): 191 s on 16 vCPUs (Intel Xeon).", "r²SCAN with spin–orbit coupling Fermi sheets at 295 K, with their orbits in a magnetic field, in our DFT code, in which at least one calculation stopped for want of memory: 312 s on 16 vCPUs (Intel Xeon).", "r²SCAN with spin–orbit coupling Fermi sheets at 295 K, with their orbits in a magnetic field, in our DFT code (6 atoms): 64 s on 16 vCPUs (AMD EPYC).", "r²SCAN Fermi sheets at 295 K, for the sum over their triangles, in our DFT code (6 atoms): 347 s on 16 vCPUs (AMD EPYC).", "PBEsol Fermi sheets at 295 K, for the sum over their triangles, in our DFT code (6 atoms): 35 s on 16 vCPUs (AMD EPYC).", "LAK Fermi sheets at 295 K, for the sum over their triangles, in our DFT code (6 atoms): 32 s on 16 vCPUs (AMD EPYC).", "HSE06 Fermi sheets at 295 K, for the sum over their triangles, in our DFT code (6 atoms): 83 s on 16 vCPUs (AMD EPYC).", "r²SCAN with spin–orbit coupling Fermi sheets at 295 K, for the sum over their triangles, in our DFT code (6 atoms): 66 s on 16 vCPUs (AMD EPYC)."]}